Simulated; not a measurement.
{"formula": "Zr2FePd9", "space_group": "P4/mmm", "property": "relaxed structure and formation energy", "method": {"name": "r²SCAN", "program": "dft", "known_error": "On magnetic metals in our tests, it missed measured formation enthalpies by 0.08 eV per atom and volumes by 2% on average. Its competing phases and elements may have used any of our builds. Put on one zero, their energies agreed within 0.13 meV per atom in nine of ten, but about one magnetic run in fifty ended in another state."}, "notes": ["A learned potential took the relaxation's first steps, and DFT finished it. No distortion of lower symmetry was looked for, except any that an order of spins or orbitals brings, so the crystal may be unstable against one.", "The hull is built from a list of measured and predicted phases of these elements, in the same method. Most of those were relaxed by a learned potential and then loosely by DFT, which in a few left the potential's cell as it was.", "In our tests the cohesive energies of 22 transition metals missed by 0.4 eV per atom on average, and a compound carries its elements' errors in proportion.", "The states at the Fermi level are averaged over about 0.1 eV.", "A label such as Pd1 counts that element's sites, in the structure's order.", "The formation energy is relative to ω-Zr (lower in r²SCAN than its usual form), ferromagnetic bcc Fe and fcc Pd (ferromagnetic in r²SCAN, unlike the real metal; the moments lower that metal by about 10 meV per Pd atom).", "Our list of phases has no other structure of this formula, so none was compared.", "r²SCAN puts the magnetic metals Cr, Fe and Co too low in energy beside many of their compounds, so one that has been made can seem unstable, most of all where that element is among its competing phases. In our tests, the formation energies of CoSb, Co₂P, Zr₂Co, HfCo₂, FeGe, FeSi and Cr₃Si lay about 0.1 to 0.2 eV per atom above measured ones, but those of Pt's alloys with Cr or Fe (CrPt₃, FePt, FePt₃ and Fe₃Pt) lay about as far below.", "r²SCAN can give a metal moments that are too large, or that the real one lacks, and can choose the wrong order."], "values": {"formation_energy_eV_per_atom": -0.623, "energy_above_hull_meV_per_atom": 0, "cohesive_energy_eV_per_atom": 5.04, "band_gap_eV": 0.0, "states_at_fermi_level_per_eV_per_atom": 0.16, "unenhanced_sommerfeld_coefficient_mJ_per_K2_per_mol_of_atoms": 0.37, "density_g_per_cm3": 10.69, "volume_Å3_per_atom": 15.48, "magnetic_order": "antiferromagnetic", "kind_of_order_is_decided_in_this_method": true, "net_moment_μB_per_formula_unit": 0.0, "dimensions_of_bonding": 3, "is_polar": false, "nearest_neighbours_Å": {"Fe–Pd": 2.75, "Pd–Pd": 2.75, "Zr–Pd": 2.78}, "neighbours": {"Zr": "12 Pd (4 at 2.78, 4 at 2.80 and 4 at 2.85 Å) [cuboctahedron]", "Fe": "12 Pd (8 at 2.75 and 4 at 2.80 Å) [cuboctahedron]", "Pd1": "8 Pd at 2.75 Å and 4 Fe at 2.80 Å [cuboctahedron]", "Pd2": "8 Pd (4 at 2.80 and 4 at 2.81 Å) and 4 Zr at 2.85 Å [cuboctahedron]", "Pd3": "4 Zr at 2.80 Å and 8 Pd (4 at 2.81 and 4 at 2.82 Å) [cuboctahedron]", "Pd4": "2 Fe at 2.75 Å, 8 Pd (2 at 2.75, 4 at 2.80 and 2 at 2.82 Å) and 2 Zr at 2.78 Å [cuboctahedron]"}, "shortest_distances_of_other_pairs_Å": {"Zr–Fe": 3.86, "Zr–Zr": 3.96, "Fe–Fe": 3.96}, "lowest_mixture_of_other_formulas": [{"formula": "ZrPd3", "space_group": "P6_3/mmc", "share_of_atoms": 0.5, "formation_energy_eV_per_atom": -0.847, "structure_is_from": "the Materials Project"}, {"formula": "FePd2", "space_group": "I4/mmm", "share_of_atoms": 0.25, "formation_energy_eV_per_atom": -0.161, "structure_is_from": "Alexandria"}, {"formula": "ZrPd5", "space_group": "Cmmm", "share_of_atoms": 0.25, "formation_energy_eV_per_atom": -0.617, "structure_is_by_analogy": true}], "energy_above_that_mixture_meV_per_atom": -5}, "structure": {"cell": {"a": 3.965, "c": 11.816}, "sites": [["Zr", "2g", 0, 0, 0.3265], ["Fe", "1a", 0, 0, 0], ["Pd", "1c", 0.5, 0.5, 0], ["Pd", "2e", 0, 0.5, 0.5], ["Pd", "2h", 0.5, 0.5, 0.3312], ["Pd", "4i", 0, 0.5, 0.1613]], "relaxed_in": "r²SCAN", "before_relaxation": {"source": "a calculated one from the Alexandria database", "space_group": "P4/mmm", "cell": {"a": 4, "c": 11.919}, "sites": [["Zr", "2g", 0, 0, 0.3269], ["Fe", "1a", 0, 0, 0], ["Pd", "1c", 0.5, 0.5, 0], ["Pd", "2e", 0, 0.5, 0.5], ["Pd", "2h", 0.5, 0.5, 0.3309], ["Pd", "4i", 0, 0.5, 0.1605]]}}, "run_times": {"relaxation_and_ground_state": ["The learned potential PET-OMat, first guess at the structure, which DFT may not use (12 atoms): 10 s on 4 vCPUs (AMD EPYC).", "r²SCAN single point, 3 runs (12 atoms): from 13 s (50 k-points, spin-polarised) to 23 s (256 k-points, spin-polarised, light settings) on 4 vCPUs (AMD EPYC), summing to 50 s.", "r²SCAN single point, 8 runs (spin-polarised): from 10 s (24 atoms, 128 k-points, light settings) to 57 s (24 atoms, 280 k-points) on 16 vCPUs (AMD EPYC), summing to 3.0 min.", "r²SCAN relaxation, 2 runs (spin-polarised, 4 steps): 17 s (12 atoms, 196 k-points) and 36 s (24 atoms, 112 k-points) on 16 vCPUs (AMD EPYC).", "r²SCAN single point with band energies (24 atoms, 280 k-points, bands at 117 k-points, spin-polarised): 1.7 min on 16 vCPUs (AMD EPYC).", "Together these used 94 vCPU-minutes."]}}